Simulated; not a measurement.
{"formula": "Ag5AuF4", "space_group": "Cm", "property": "elastic stiffness", "method": {"name": "r²SCAN, from the stresses under strains of about 1% with the atoms relaxed, at 0 K", "program": "dft", "known_error": "In our tests of r²SCAN on semiconductors and insulators without moments, the bulk modulus was typically 6% from the measured one (167 crystals), and the shear modulus 4%, mostly too high (57)."}, "notes": ["The constants are the independent ones, in Voigt's notation, with x along a and y in the plane of a and b.", "The first three moduli are a polycrystal's, as Hill's means of Reuss's and Voigt's bounds, and they give the sound speeds and the Debye temperature. The hydrostatic bulk modulus is a single crystal's, in the limit of zero pressure. The minimum conductivity is Cahill's estimate of what vibrations alone would carry in the same solid fully disordered, at high temperature, and isn't the crystal's.", "An elastically stable crystal can still have unstable vibrations.", "The values leave out spin–orbit coupling.", "The remaining notes are on the crystal's structure and ground state.", "r²SCAN puts Cu's and Ag's filled d levels too high, so such a compound's gap is typically 1 to 2 eV too narrow, and can close."], "caution": "Some of these results are doubtful; see the notes after them.", "values": {"bulk_modulus_GPa": 76.7, "shear_modulus_GPa": 10.6, "young_modulus_GPa": 30.5, "poisson_ratio": 0.43, "elastically_stable": true, "elastic_constants_GPa": {"C11": 137, "C12": 89.0, "C13": 56.5, "C22": 101, "C23": 52.9, "C33": 93.7, "C44": 15.0, "C55": 15.2, "C66": 1.8, "C15": 8.3, "C25": -1.8, "C35": 10.6, "C46": 0.7}, "density_g_per_cm3": 8.35, "hydrostatic_bulk_modulus_GPa": 72.4, "bulk_modulus_bounds_GPa": [72.4, 81.0], "shear_modulus_bounds_GPa": [6.0, 15.3], "universal_anisotropy_index": 8.0, "bulk_over_shear_modulus": 7.21, "young_moduli_along_x_y_z_GPa": [52.6, 34.4, 57.2], "linear_compressibilities_along_x_y_z_per_TPa": [1.72, 4.05, 8.04], "longitudinal_sound_speed_km_per_s": 3.3, "transverse_sound_speed_km_per_s": 1.13, "mean_sound_speed_km_per_s": 1.28, "debye_temperature_K": 151, "minimum_lattice_thermal_conductivity_W_per_m_K": 0.48}, "structure": {"cell": {"a": 6.188, "b": 10.458, "c": 5.45, "beta": 113.61}, "sites": [["Ag", "2a", 0, 0, 0], ["Ag", "4b", 0.0274, 0.1349, 0.4536], ["Ag", "4b", 0.1131, 0.3658, 0.9967], ["Au", "2a", 0.6495, 0, 0.4417], ["F", "4b", 0.2151, 0.1606, 0.9241], ["F", "4b", 0.4183, 0.1554, 0.5295]], "relaxed_in": "r²SCAN", "starting_structure": "a calculated one from the Alexandria database"}, "ground_state": {"method": "r²SCAN", "program": "dft", "energy_above_hull_meV_per_atom": 36, "magnetic_order": "none"}, "notes_on_the_results": {"notes": ["The crystal is so anisotropic that its polycrystal's shear modulus, and what follows from that, is only a rough guide. The stiffness against a strain in the proportions ε₄ = −0.1, ε₆ = 1 is so near zero that a small error could make the crystal unstable."]}, "run_times": {"this_property": ["r²SCAN relaxation in a fixed cell for the elastic constants, 9 runs (10 atoms, 120 k-points): from 9 s (1 step) to 30 s (6 steps) on 16 vCPUs (AMD EPYC), summing to 3.1 min."]}}